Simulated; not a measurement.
{"material": "amorphous In₃₄Zn₃₄Ga₃₂ oxide", "family": "amorphous oxide semiconductors", "design": {"base": "Zn", "second": "Ga", "second_percent": 32, "third": "In", "third_percent": 34, "fourth": null, "fourth_percent": 0}, "nominal_atomic_percent": {"Ga": 13.73, "In": 14.59, "O": 57.08, "Zn": 14.59}, "method": "One cell of this glass, which learned potentials quenched from the melt and DFT then relaxed. One cell's values scatter about the glass's. Springs kept the hot anions from pairing. So fast a quench leaves more disorder than a real glass has, and the composition may really crystallise or unmix. VASP then calculated the cells in r²SCAN+rVV10 at one k-point, without spin. A cell counts as relaxed if no force is over 0.15 eV/Å. A learned potential proposes how the ions follow a strain or a field, and directions in which it slides are pinned. That can leave one cell's modulus a fifth too high. The moduli are Voigt's averages, an upper bound. Neighbours are counted within 1.32 times the cation's usual distance to its three nearest anions, and their means are over the cations. The mean bond length averages each kind of bond's median. The formation energy is from the elements' crystals and molecules, whose runs had their own cutoff and k-meshes, with no correction. The electrons' responses are plain r²SCAN's. ε∞ is from our DFT code, by perturbation theory on a 3×3×3 mesh, with the cells as VASP had relaxed them. The ions' part of κ is VASP's, with Born charges from a finite field at one k-point. The spectrum is VASP's, of independent electrons on a 3×3×3 mesh, with the empty bands raised by HSE06's shift. Tauc's line is fitted where α is 30,000 to 200,000 per cm, and no gap is given where it ends well below the cells' lowest transitions. The index is at 633 nm, from our DFT code's ε∞, with that spectrum's dispersion.", "check_against_measurements": {"summary": "Against measurements on dense films and bulk glasses of oxides and oxynitrides, this method's mean error, and its root-mean-square error in a change, were: density 1% low and 5% (45 cases); Young's modulus 18% low and 21% (29 cases); index 1% high and 3% (34 cases); dielectric constant κ 3% low and 37% (76 cases); Tauc gap 13% low and 23% (31 cases, and 1 with no value). Over amorphous materials of all sorts, they were 1% high and 2% for 50 bond lengths, and 1% high and 13% for 53 coordination numbers. No formation energy or thermal conductivity was compared. Those cases had ε∞ from VASP's finite field at one k-point, so the index and κ with our DFT code's ε∞ haven't been compared with measurements.", "properties": {"density": {"bar": "met", "least_change_taken_as_resolved": "12%"}, "Young's modulus": {"bar": "missed, with an error in a change of 21% (23% among films), against a bar of 11% and 64% for predicting no change", "least_change_taken_as_resolved": "26%"}, "refractive index": {"bar": "missed, with an error in a change of 4.1% among films, against a bar of 3.5% and 19% for predicting no change", "least_change_taken_as_resolved": "7%"}, "dielectric constant κ": {"bar": "missed, with an error in a change of 37% (45% among films), against a bar of 15% and 90% for predicting no change", "least_change_taken_as_resolved": "57%"}, "mean bond length": {"bar": "missed, with an error in a change of 2.7% among films, against a bar of 2% and 22% for predicting no change", "least_change_taken_as_resolved": "4%"}, "mean coordination number": {"bar": "missed, with an error in a change of 13% (15% among films), against a bar of 10% and 69% for predicting no change", "least_change_taken_as_resolved": "17%"}}}, "atoms_in_the_cell": {"Ga": 13, "In": 15, "O": 57, "Zn": 15}, "density_g_per_cm3": 5.99, "youngs_modulus_gpa": 104.734, "mean_coordination": 4.86, "mean_bond_length_angstrom": 2.031, "formation_energy_ev_per_atom": -1.784, "static_dielectric_constant": 14.646, "refractive_index": 2.081, "bulk_modulus_gpa": 102.988, "shear_modulus_gpa": 39.359, "electronic_dielectric_constant": 4.118, "hse06_gap_between_levels_at_gamma_ev": 2.426, "failures": [], "structure_from_the_learned_potential": {"cubic_cell_side_angstrom": 10.809, "positions_angstrom": {"Ga": [[5.453, 1.957, 5.356], [6.341, 3.048, 0.396], [0.451, 2.648, 9.622], [9.341, 3.881, 1.006], [2.449, 4.386, 4.136], [4.672, 5.27, 1.984], [8.15, 2.124, 8.423], [1.77, 9.684, 2.067], [3.386, 3.442, 10.184], [9.411, 8.164, 6.413], [0.246, 2.093, 6.824], [7.797, 3.328, 5.832], [5.542, 8.885, 9.099]], "In": [[3.414, 7.699, 0.533], [7.075, 10.408, 0.424], [0.737, 5.631, 6.498], [2.278, 1.096, 4.11], [4.518, 9.48, 3.63], [3.329, 6.52, 7.805], [1.509, 7.644, 4.17], [9.093, 5.45, 8.855], [7.294, 6.882, 0.363], [7.538, 10.368, 6.016], [3.306, 3.04, 6.984], [9.638, 10.337, 9.323], [6.056, 4.573, 8.16], [2.051, 10.725, 9.551], [10.384, 3.854, 3.813]], "O": [[7.509, 4.25, 1.22], [1.662, 3.652, 10.682], [7.751, 1.6, 6.619], [2.559, 9.623, 0.41], [0.065, 8.785, 5.395], [7.094, 8.609, 10.066], [6.338, 9.708, 2.399], [2.168, 7.412, 6.224], [3.561, 1.607, 10.1], [3.693, 2.437, 4.914], [8.993, 9.684, 7.358], [6.433, 2.772, 9.364], [8.186, 3.928, 7.636], [0.745, 0.801, 5.677], [6.199, 1.433, 1.259], [9.758, 6.548, 7.179], [3.962, 4.294, 8.611], [5.331, 7.688, 4.416], [0.248, 8.398, 2.5], [9.714, 3.693, 10.026], [7.838, 8.179, 5.411], [1.626, 2.465, 8.068], [9.599, 6.792, 10.387], [10.792, 3.691, 6.008], [5.275, 6.244, 6.997], [5.814, 9.367, 7.335], [8.613, 10.485, 3.978], [0.9, 5.642, 4.369], [4.741, 1.493, 7.16], [6.838, 2.285, 4.126], [1.448, 2.988, 3.529], [0.46, 0.982, 10.482], [5.179, 10.416, 10.121], [3.077, 4.832, 5.84], [5.704, 0.055, 5.008], [4.701, 3.934, 0.636], [0.714, 0.169, 2.868], [9.159, 10.265, 0.855], [5.935, 3.742, 6.144], [2.853, 10.101, 7.831], [7.894, 0.624, 9.493], [7.123, 5.695, 9.5], [0.507, 9.205, 9.041], [2.93, 5.21, 2.546], [9.552, 2.506, 2.198], [2.961, 10.02, 5.046], [8.282, 7.431, 2.136], [8.52, 4.381, 4.525], [4.161, 7.682, 9.343], [5.219, 6.818, 1.164], [10.437, 5.057, 1.92], [2.915, 8.294, 2.724], [1.582, 6.779, 0.391], [10.009, 1.7, 8.283], [5.602, 4.939, 3.479], [3.433, 0.203, 2.521], [1.432, 5.895, 8.442]], "Zn": [[10.348, 0.94, 1.456], [10.344, 6.965, 1.386], [6.99, 0.615, 3.185], [7.197, 3.941, 3.164], [5.036, 5.381, 5.226], [9.19, 9.209, 2.503], [6.094, 7.792, 6.216], [6.993, 7.831, 3.479], [5.228, 1.172, 8.982], [0.615, 7.335, 9.558], [4.273, 0.639, 0.885], [4.249, 10.416, 6.556], [1.62, 9.355, 6.592], [1.494, 5.011, 1.206], [10.415, 10.56, 4.557]]}}, "structure_relaxed_by_dft": {"cubic_cell_side_angstrom": 10.782, "positions_angstrom": {"Ga": [[5.443, 1.962, 5.332], [6.328, 3.041, 0.394], [0.439, 2.629, 9.602], [9.313, 3.886, 0.997], [2.458, 4.362, 4.126], [4.667, 5.266, 1.971], [8.123, 2.12, 8.405], [1.75, 9.659, 2.056], [3.369, 3.43, 10.158], [9.39, 8.14, 6.383], [0.242, 2.077, 6.805], [7.778, 3.327, 5.8], [5.541, 8.844, 9.08]], "In": [[3.422, 7.699, 0.544], [7.056, 10.363, 0.431], [0.742, 5.607, 6.477], [2.271, 1.098, 4.087], [4.514, 9.449, 3.621], [3.31, 6.481, 7.807], [1.524, 7.62, 4.165], [9.083, 5.438, 8.821], [7.304, 6.842, 0.368], [7.512, 10.344, 6.003], [3.304, 3.036, 6.971], [9.602, 10.296, 9.307], [6.048, 4.573, 8.128], [2.046, 10.71, 9.521], [10.356, 3.873, 3.799]], "O": [[7.479, 4.293, 1.192], [1.643, 3.635, 10.671], [7.729, 1.592, 6.596], [2.547, 9.61, 0.402], [0.072, 8.757, 5.369], [7.105, 8.575, 10.038], [6.33, 9.651, 2.398], [2.171, 7.388, 6.226], [3.555, 1.594, 10.068], [3.676, 2.452, 4.88], [8.969, 9.656, 7.342], [6.411, 2.768, 9.332], [8.175, 3.921, 7.606], [0.766, 0.782, 5.67], [6.208, 1.425, 1.273], [9.729, 6.517, 7.141], [3.949, 4.302, 8.595], [5.291, 7.63, 4.42], [0.252, 8.383, 2.503], [9.669, 3.673, 9.988], [7.808, 8.159, 5.379], [1.629, 2.441, 8.055], [9.576, 6.768, 10.367], [10.75, 3.673, 5.984], [5.256, 6.244, 7.0], [5.816, 9.372, 7.321], [8.587, 10.466, 3.98], [0.896, 5.625, 4.351], [4.735, 1.494, 7.134], [6.843, 2.297, 4.114], [1.432, 2.978, 3.502], [0.448, 0.964, 10.471], [5.163, 10.373, 10.114], [3.051, 4.824, 5.848], [5.686, 0.056, 4.974], [4.682, 3.918, 0.639], [0.704, 0.183, 2.864], [9.136, 10.217, 0.859], [5.907, 3.751, 6.124], [2.85, 10.087, 7.809], [7.858, 0.616, 9.481], [7.11, 5.706, 9.449], [0.51, 9.178, 8.995], [2.925, 5.223, 2.55], [9.487, 2.51, 2.206], [2.946, 9.983, 5.017], [8.274, 7.381, 2.153], [8.496, 4.416, 4.507], [4.139, 7.66, 9.324], [5.231, 6.811, 1.151], [10.414, 5.051, 1.918], [2.92, 8.271, 2.71], [1.594, 6.768, 0.389], [9.98, 1.674, 8.266], [5.584, 4.915, 3.471], [3.439, 0.214, 2.523], [1.404, 5.852, 8.434]], "Zn": [[10.297, 0.94, 1.464], [10.339, 6.959, 1.385], [6.984, 0.626, 3.161], [7.195, 3.953, 3.137], [5.017, 5.429, 5.198], [9.154, 9.167, 2.52], [6.077, 7.777, 6.217], [6.967, 7.78, 3.48], [5.226, 1.148, 8.953], [0.623, 7.322, 9.535], [4.257, 0.64, 0.885], [4.233, 10.389, 6.528], [1.606, 9.327, 6.591], [1.494, 5.002, 1.21], [10.39, 10.541, 4.547]]}}, "run_times": ["r²SCAN response to a field in our DFT code, 4 runs (98 to 100 atoms): 26 to 28 s each on one H100."]}